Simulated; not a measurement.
{"formula": "YPO4", "space_group": "I4_1/amd", "property": "a first look at the phonon spectrum and its stability", "method": {"name": "harmonic phonons in a learned potential, starting from the crystal as relaxed in r²SCAN", "program": "the learned potential PET-OMat", "settings": {"potential": "PET-OMat"}, "run_in": "PET-OMat", "by_quantity": ["standard entropy: PET-OMat, harmonic, on a structure that the potential relaxed and DFT didn't, at 298 K", "heat capacity: PET-OMat, harmonic, at constant volume, on a structure that the potential relaxed and DFT didn't, at 298 K", "highest phonon at Γ without LO–TO splitting: PET-OMat, harmonic, on a structure that the potential relaxed and DFT didn't"], "in_general": "The potential, and not DFT, relaxes the crystal. Force constants come from moving each atom in a supercell. A potential has no electric fields or spins, so the LO–TO splitting is missing. In PET-MAD, 14 of 217 non-magnetic crystals known at room temperature have imaginary modes, and nine in ten of the stable ones' entropies lie within 8% of measured ones (CRC Handbook; Robie and Hemingway, 1995). The potential gives the forces, and no DFT is run. Our own scripts relax the crystal, and find the force constants and frequencies at the calculated wavevectors. phonopy interpolates, and the scripts sum over its modes."}, "notes": ["Dispersion: every mode's frequency in cm⁻¹ along three lines from Γ, in the reciprocal axes of the conventional cell, up to the wave that doubles the primitive cell. A point with * is interpolated."], "values": {"has_no_imaginary_phonon_by_a_learned_potential": true, "lowest_optical_phonon_at_Γ_(negative_if_imaginary)_by_a_learned_potential_in_cm⁻¹": 113, "highest_phonon_at_Γ_without_the_LO_shift_by_a_learned_potential_in_cm⁻¹": 1010, "lowest_phonon_among_the_waves_that_double_the_cell_(negative_if_imaginary)_by_a_learned_potential_in_cm⁻¹": 72, "most_imaginary_phonon_(negative_or_0_if_there_is_none)_by_a_learned_potential_in_cm⁻¹": 0, "top_of_the_phonon_spectrum_by_a_learned_potential_in_cm⁻¹": 1113, "mean_phonon_frequency_by_a_learned_potential_in_cm⁻¹": 462, "ratio_of_the_lowest_phonon_gap's_upper_edge_to_its_lower_(1_if_there_is_no_gap)_by_a_learned_potential": 1.16, "zero-point_energy_by_a_learned_potential_in_meV_per_atom": 85.9, "vibrational_entropy_at_298_K_by_a_learned_potential_in_J/(K·mol_of_atoms)": 16.3, "harmonic_heat_capacity_at_298_K_by_a_learned_potential_in_J/(K·mol_of_atoms)": 16.8}, "structure": {"origin_choice": 2, "cell": {"a": 6.904, "c": 6.026}, "sites": [["Y", "4a", 0, 0.75, 0.125], ["P", "4b", 0, 0.25, 0.375], ["O", "16h", 0, 0.0754, 0.2157]], "relaxed_in": "r²SCAN", "starting_structure": "a measured one from the Crystallography Open Database"}, "notes_on_the_results": {"notes": ["Harmonic phonons in the learned potential PET-OMat, which learned PBE, from moving each atom in a supercell at least 11 Å across. The potential itself relaxed the crystal, to 12.23 Å³ per atom, and every value here is for that structure, which DFT didn't relax. The potential has no electric fields, so a polar insulator's LO–TO splitting is missing, and the top of its spectrum may be too low.", "Stability: no mode is imaginary at the wavevectors that were calculated, and the interpolation finds none between them, though it can miss a weak instability to a uniform strain.", "At Γ the optical modes are at 113, 145 (×2), 174, 194 (×2), 207 (×2), 220, 273 (×2), 284, 297, 313, 317 (×2), 394, 461, 492 (×2), 528, 548 (×2), 601, 624, 934, 941 (×2), 946, 969 (×2), 1008 and 1010 cm⁻¹. The whole spectrum's top is 1113 cm⁻¹.", "On the zone's boundary, where a wave doubles the cell, the lowest mode at each point is 72 cm⁻¹ at q = (0, 0, 1), 98 cm⁻¹ at q = (1/2, 0, 1/2) and 122 cm⁻¹ at q = (1/2, 1/2, 0). The softest has 61% of its kinetic energy on Y, 26% on O and 13% on P, and moves the atoms mostly perpendicular to c. Y moves furthest. Here q is in the reciprocal axes of the conventional cell.", "Branches, with each element's share of their kinetic energy: 20 from 0 to 394 cm⁻¹ (60% O, 30% Y, 10% P); 6 from 459 to 553 cm⁻¹ (83% O, 16% P); 2 from 601 to 647 cm⁻¹ (72% O, 27% P); 8 from 927 to 1113 cm⁻¹ (69% O, 31% P). The widest gap between them spans 280 cm⁻¹. The lowest gap runs from 394 to 459 cm⁻¹, and the frequency of its upper edge is 1.16 times that of its lower edge.", "The mean frequency is 462 cm⁻¹. By element it is 188 for Y, 621 for P and 491 for O. At 298 K the root-mean-square displacement along one axis, averaged over all directions, is 0.065 Å for Y, 0.062 Å for P and 0.085 Å for O.", "The zero-point energy is 85.9 meV per atom, and the vibrational free energy, with it, is 64 meV per atom at 298 K, −10 at 600 K and −161 at 1000 K. At 298 K the entropy is 16.3 and the heat capacity at constant volume 16.8 J/(K·mol of atoms), which is 68% of 3R. These leave out anharmonicity, thermal expansion and any part of the electrons or spins.", "Along (ζ, 0, 0), ζ = 0: 0 (×3), 113, 145 (×2), 174, 194 (×2), 207 (×2), 220, 273 (×2), 284, 297, 313, 317 (×2), 394, 461, 492 (×2), 528, 548 (×2), 601, 624, 934, 941 (×2), 946, 969 (×2), 1008, 1010; ζ = 1/2*: 64, 105, 143, 149, 162, 164, 173, 177, 198, 208, 212, 226, 269, 276 (×2), 296, 303, 306, 333, 371, 484, 493, 513, 518, 532, 551, 613, 622, 930, 930, 941, 981, 983, 988, 1029, 1033; ζ = 1: 72 (×2), 140 (×2), 185 (×2), 194 (×2), 202 (×2), 204 (×2), 278 (×2), 288 (×2), 299 (×2), 343 (×2), 491 (×2), 499 (×2), 553 (×2), 618 (×2), 933 (×2), 936 (×2), 987 (×2), 1054 (×2).", "Along (ζ, ζ, 0), ζ = 0: as above; ζ = 1/4*: 79, 82, 111, 127, 152, 158, 174, 194, 196, 202, 216, 234, 265, 271, 283, 297, 299, 313, 330, 382, 474, 503, 509, 520, 533, 546, 609, 623, 930, 930, 944, 964, 992, 1010, 1010, 1011; ζ = 1/2: 122 (×2), 140 (×2), 171 (×2), 184 (×2), 197 (×2), 218 (×2), 279 (×2), 291 (×2), 295 (×2), 353 (×2), 500 (×2), 517 (×2), 534 (×2), 618 (×2), 934 (×2), 952 (×2), 1012 (×2), 1033 (×2).", "Along (0, 0, ζ), ζ = 0: as above; ζ = 1/2*: 83 (×2), 122 (×2), 145, 160 (×2), 195, 216, 223 (×2), 228, 285 (×2), 286, 290, 323 (×2), 323, 372, 465, 496, 499 (×2), 539 (×2), 625, 647, 930, 940 (×2), 944, 967 (×2), 992, 1105; ζ = 1: 72 (×2), 140 (×2), 185 (×2), 194 (×2), 202 (×2), 204 (×2), 278 (×2), 288 (×2), 299 (×2), 343 (×2), 491 (×2), 499 (×2), 553 (×2), 618 (×2), 933 (×2), 936 (×2), 987 (×2), 1054 (×2)."]}, "run_times": {"this_calculation": ["The learned potential PET-OMat, relaxation, and finite-displacement phonons in a supercell (96 atoms, 72 displacements): 36 s on 4 vCPUs (AMD EPYC).", "phonopy, phonon spectrum and thermal properties from given force constants (12 atoms): 1 s on 4 vCPUs (AMD EPYC).", "phonopy, phonon dispersion from given force constants (12 atoms): 1 s on 4 vCPUs (AMD EPYC).", "Together these used 2.5 vCPU-minutes."]}}